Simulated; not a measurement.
{"formula": "Ba2LuFeO6", "space_group": "Fm-3m", "property": "relaxed structure and formation energy", "method": {"name": "r²SCAN+U (U = 2.5 eV on Fe)", "program": "dft", "known_error": "On oxides and halides with a U in our tests, it missed measured formation enthalpies by 0.03 eV per atom and volumes by 1% on average. Its competing phases and elements may have used any of our builds. Put on one zero, their energies agreed within 0.13 meV per atom in nine of ten, but about one magnetic run in fifty ended in another state."}, "notes": ["A learned potential took the relaxation's first steps, and DFT finished it. No distortion of lower symmetry was looked for, except any that an order of spins or orbitals brings, so the crystal may be unstable against one.", "The hull is built from a list of measured and predicted phases of these elements, in the same method. Most of those were relaxed by a learned potential and then loosely by DFT, which in a few left the potential's cell as it was.", "The energies of the metals with a U, and of O₂, F₂ and Cl₂, each have a shift that is fitted to measured formation enthalpies.", "The formation energy is relative to bcc Ba, hcp Lu (ferromagnetic in r²SCAN, unlike the real metal; the moments lower that metal by about 25 meV per Lu atom), Fe's fitted energy and O₂'s fitted energy.", "Our list of phases has no other structure of this formula, so none was compared.", "Its gap is called direct or indirect in the zone of the magnetic cell, which is twice as large as the crystal's primitive cell and folds its bands.", "In our tests on oxides, the gap in r²SCAN with a U missed measured ones by 0.5 eV on average, and was about as often too wide as too narrow.", "r²SCAN+U can choose the wrong magnetic order, or give one to a crystal that really has none."], "values": {"formation_energy_eV_per_atom": -2.72, "energy_above_hull_meV_per_atom": 6, "band_gap_eV": 1.18, "gap_is_direct": false, "least_direct_gap_eV": 1.23, "density_g_per_cm3": 7.42, "volume_Å3_per_atom": 13.46, "magnetic_order": "antiferromagnetic", "kind_of_order_is_decided_in_this_method": true, "net_moment_μB_per_formula_unit": 0.0, "dimensions_of_bonding": 3, "is_polar": false, "nearest_neighbours_Å": {"Fe–O": 1.89, "Lu–O": 2.18, "Ba–O": 2.88}, "neighbours": {"Ba": "12 O at 2.88 Å [BaO₁₂ cuboctahedron]", "Lu": "6 O at 2.18 Å [LuO₆ octahedron]", "Fe": "6 O at 1.89 Å [FeO₆ octahedron]", "O": "1 Fe at 1.89 Å, 1 Lu at 2.18 Å and 4 Ba at 2.88 Å"}, "shortest_distances_of_other_pairs_Å": {"Ba–Lu": 3.52, "Ba–Fe": 3.52}, "lowest_mixture_of_other_formulas": [{"formula": "Ba3LuFe2O9", "space_group": "Cc", "share_of_atoms": 0.5, "formation_energy_eV_per_atom": -2.562, "structure_is_by_analogy": true}, {"formula": "Ba4Lu2Fe2O11", "space_group": "Pmc2_1", "share_of_atoms": 0.317, "formation_energy_eV_per_atom": -2.835, "structure_is_by_analogy": true}, {"formula": "BaO2", "space_group": "I4/mmm", "share_of_atoms": 0.1, "formation_energy_eV_per_atom": -2.186, "structure_is_from": "the Materials Project"}, {"formula": "Lu2O3", "space_group": "Ia-3", "share_of_atoms": 0.083, "formation_energy_eV_per_atom": -3.949, "structure_is_from": "the Materials Project"}], "energy_above_that_mixture_meV_per_atom": 6}, "structure": {"cell": {"a": 8.135}, "sites": [["Ba", "8c", 0.25, 0.25, 0.25], ["Lu", "4a", 0, 0, 0], ["Fe", "4b", 0.5, 0.5, 0.5], ["O", "24e", 0.2679, 0, 0]], "relaxed_in": "r²SCAN+U (U = 2.5 eV on Fe)", "before_relaxation": {"source": "a calculated one from the Alexandria database", "space_group": "Fm-3m", "cell": {"a": 8.289}, "sites": [["Ba", "8c", 0.25, 0.25, 0.25], ["Lu", "4a", 0, 0, 0], ["Fe", "4b", 0.5, 0.5, 0.5], ["O", "24e", 0.2633, 0, 0]]}}, "notes_on_the_results": {"notes": ["Through its 12 O, Ba shares faces with 6 Ba, 4 Lu and 4 Fe, and corners with 12 Ba. Through its 6 O, Lu shares faces with 8 Ba, and corners with 6 Fe. Through its 6 O, Fe shares faces with 8 Ba, and corners with 6 Lu.", "Occupations of the d shells' natural orbitals, out of 1 for each spin, with U = 2.5 eV on Fe: Fe, majority 0.99 × 3, 0.70 × 2 and minority 0.41 × 2, 0.21 × 3."]}, "run_times": {"relaxation_and_ground_state": ["The learned potential PET-OMat, first guess at the structure, which DFT may not use (10 atoms): 13 s on 4 vCPUs (AMD EPYC).", "r²SCAN+U single point, 19 runs (spin-polarised): from 12 s (10 atoms, 4×4×4 k-mesh) to 36 s (20 atoms, 64 k-points, light settings) on 4 vCPUs (Intel Xeon), summing to 6.7 min.", "r²SCAN+U single point (20 atoms, 256 k-points, spin-polarised): 11 s on 16 vCPUs (AMD EPYC).", "r²SCAN+U search for the lowest filling of the orbitals (10 atoms, 16 k-points, spin-polarised, light settings): 16 s on 4 vCPUs (Intel Xeon).", "r²SCAN+U relaxation (10 atoms, 5×5×5 k-mesh, spin-polarised, 5 steps): 24 s on 4 vCPUs (Intel Xeon).", "r²SCAN+U single point (10 atoms, 5×5×5 k-mesh, light settings): 10 s on 4 vCPUs (Intel Xeon).", "r²SCAN+U single point with band energies, 2 runs (20 atoms, 256 k-points, spin-polarised): 11 s (bands at 19 k-points) and 13 s (bands at 39 k-points) on 16 vCPUs (AMD EPYC).", "Together these used 40 vCPU-minutes."]}}